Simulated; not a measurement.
{"formula": "Zr6CoPd", "space_group": "I4/mmm", "property": "magnetocrystalline anisotropy and orbital moments", "method": {"name": "r²SCAN with spin–orbit coupling, in the projected form, by second variation, summed by tetrahedra", "program": "dft", "known_error": "On 20 ferromagnetic metals in our tests, given their measured structures and orders, it had the measured easy direction for 16 and the anisotropy constant within a factor of two for 10, but another order can reverse its sign. r²SCAN has no unique form for spins that can tilt. On 60 random magnets with small cells, in the DFT code but with smearing, older PAW data and coarser k-meshes, the spin–orbit part in its multicollinear form, which we trust less, differed from the projected form's by a median of 21%, and had the other sign for 6. In the projected form, second variation came within 10% of self-consistent runs for 56 of the 58 of those that had both."}, "notes": ["The anisotropy is for 0 K, and includes the dipolar energy. We haven't tested the orbital moments against measurements.", "An element's sites are numbered as they come in the structure.", "The remaining notes are on the crystal's structure and ground state.", "r²SCAN puts the magnetic metals Cr, Fe and Co too low in energy beside many of their compounds, so one that has been made can seem unstable, most of all where that element is among its competing phases.", "r²SCAN can give a metal moments that are too large, or that the real one lacks, and can choose the wrong order."], "structure": {"cell": {"a": 4.612, "c": 15.321}, "sites": [["Zr", "4e", 0, 0, 0.2483], ["Zr", "8g", 0, 0.5, 0.1092], ["Co", "2a", 0, 0, 0], ["Pd", "2b", 0, 0, 0.5]], "relaxed_in": "r²SCAN", "starting_structure": "a calculated one from the Alexandria database"}, "values": {"anisotropy_constant_MJ_per_m3": -0.073, "anisotropy_energy_meV_per_magnetic_atom": -0.075, "easy_plane_at_right_angles_to": "c", "direction_is_clear_of_the_k_point_error": true, "spin_magnetisation_T": 0.06, "orbital_moments_μB": {"spins along c": {"Zr2": -0.005, "Co": 0.058, "Pd": -0.004}, "spins along a": {"Zr2": -0.004, "Co": 0.062, "Pd": 0.007}}}, "ground_state": {"method": "r²SCAN", "program": "dft", "energy_above_hull_meV_per_atom": 50, "magnetic_order": "ferromagnetic"}, "notes_on_the_results": {"notes": ["Spin–orbit coupling is added to the collinear state by second variation. In r²SCAN the spin moments within atomic spheres are Zr2 −0.08, Co 1.59, Pd −0.06 μB.", "The spins lie in the plane at right angles to c. Along c they cost 0.075 meV per magnetic atom more, so K = −0.073 MJ/m³, to within about 0.006 from the k-points and how they are summed.", "In meV per magnetic atom, the energy along a less that along c is made of −0.078 from spin–orbit coupling in second variation with smearing, +0.004 from removing the smearing and +0.000 from the dipolar fields between the atoms (without a sample's shape). Half the change in each element's spin–orbit energy is Zr −0.003, Co −0.041, Pd −0.033. That splits what two elements cause together equally between them, and would add up to the first part if second order were exact.", "Orbital moments are means over a site's atoms, projected on orthogonalised (Löwdin) atomic orbitals, in second variation, and positive where parallel to the atom's spin.", "The anisotropy field 2|K|/M would be 3.24 T, but no field, magnetic hardness or energy product is given as a value where μ₀M is under 0.2 T.", "The dipolar part is summed over the spin density of the run without spin–orbit coupling. It leaves out each atom's field on itself, taking an atom to be all the points that lie nearest to it.", "In its projected form, r²SCAN sees the spin density only along the direction that is being tested, so a tilt of the spins away from that direction has no exchange field.", "The finest k-mesh has 1,944 points. The directions' energies are summed on it by tetrahedra, which have no smearing but converge more slowly with the k-mesh. The density, the spin and orbital moments and the elements' shares have a Gaussian smearing of 0.1 eV. The PAW data and the cutoff, of 561 eV, are the defaults of the DFT code."]}, "run_times": {"this_property": ["r²SCAN single point (8 atoms, 243 k-points, spin-polarised): 16 s on 4 vCPUs (Intel Xeon).", "NumPy and SciPy, dipolar sum over the spin density: 3 s on 4 vCPUs (Intel Xeon).", "r²SCAN single point with force-theorem magnetic anisotropy, continued from the converged state (8 atoms, 243 k-points, 1,944-point k-mesh for the non-self-consistent bands, spin-polarised): 2.4 min on 4 vCPUs (Intel Xeon).", "Together these used 11 vCPU-minutes."]}}